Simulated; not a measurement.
{"formula": "ZnCo2SbO6", "space_group": "P1", "property": "magnetic ordering temperature, exchange couplings and magnons", "method": {"name": "r²SCAN+U (U = 2.3 eV on Co) fit to collinear orders' energies, with a classical Monte Carlo", "program": "The DFT code and UppASD 6.0.2", "known_error": "On oxides and fluorides with a U it was mostly too low, and came within a quarter of the measured ordering temperature for 7 of 9 in our first test but only 1 of 11 in a second, where it gave 0.1 to 2 times the measured one, and it was far too high for a ferromagnetic iodide."}, "notes": ["The couplings are from the energies of collinear orders, with the relaxed crystal held. 24 runs were made, in cells of up to 40 atoms. The k-meshes have 48 to 90 points.", "The magnons are from linear spin-wave theory without anisotropy.", "The Curie–Weiss temperature is much rougher than an ordering temperature, and can have the wrong sign where couplings compete.", "A coupling's neighbours are the number of such pairs that an atom of its first site has, on average.", "With a U the couplings and magnons may still be too strong. Classical spins order too low, which can hide that in the temperature.", "An element's sites are numbered as they come in the structure.", "The values leave out spin–orbit coupling.", "The remaining notes are on the crystal's structure and ground state.", "In our tests on oxides, the gap in r²SCAN with a U missed measured ones by 0.5 eV on average, and was about as often too wide as too narrow.", "r²SCAN+U can choose the wrong magnetic order, or give one to a crystal that really has none.", "With a U, an order of the d orbitals can distort a crystal far more than it really does."], "caution": "Some of these results are doubtful; see the notes after them.", "values": {"neel_temperature_K": 64, "mean_field_temperature_K": 98, "curie_weiss_temperature_K": -7.8, "model_keeps_the_order": true, "magnon_bandwidth_meV": 29, "fastest_magnon_speed_km_per_s": 6.3, "slowest_magnon_speed_km_per_s": 3.4, "mean_spins_with_what_they_induce_μB": {"Co2": 2.0, "Co1": 3.0}, "chief_couplings": [{"pair": "Co2–Co1", "distance_Å": 3.58, "neighbours": 1, "spins": "parallel", "J_meV": 4.9}, {"pair": "Co2–Co1", "distance_Å": 3.6, "neighbours": 1, "spins": "parallel", "J_meV": 2.7}, {"pair": "Co2–Co1", "distance_Å": 3.73, "neighbours": 1, "spins": "opposed", "J_meV": -5.1}, {"pair": "Co2–Co1", "distance_Å": 3.85, "neighbours": 1, "spins": "parallel", "J_meV": -0.5}, {"pair": "Co2–Co1", "distance_Å": 3.89, "neighbours": 1, "spins": "parallel", "J_meV": 3.3}, {"pair": "Co2–Co1", "distance_Å": 3.98, "neighbours": 1, "spins": "opposed", "J_meV": -9.1}, {"pair": "Co1–Co1", "distance_Å": 5.08, "neighbours": 2, "spins": "parallel", "J_meV": 0.6}, {"pair": "Co2–Co2", "distance_Å": 5.14, "neighbours": 2, "spins": "opposed", "J_meV": 0.5}, {"pair": "Co2–Co2", "distance_Å": 5.46, "neighbours": 2, "spins": "parallel", "J_meV": 0.5}]}, "structure": {"cell": {"a": 5.08, "b": 5.136, "c": 5.46, "alpha": 62.25, "beta": 89.51, "gamma": 61.36}, "sites": [["Zn", "1a", 0, 0, 0], ["Co", "1a", 0.2677, 0.4615, 0.8158], ["Co", "1a", 0.7824, 0.4331, 0.3636], ["Sb", "1a", 0.4748, 0.0449, 0.439], ["O", "1a", 0.0738, 0.5222, 0.1682], ["O", "1a", 0.2024, 0.9317, 0.6584], ["O", "1a", 0.3899, 0.941, 0.1521], ["O", "1a", 0.5814, 0.2403, 0.6328], ["O", "1a", 0.6865, 0.2511, 0.1632], ["O", "1a", 0.8598, 0.5715, 0.6217]], "relaxed_in": "r²SCAN+U (U = 2.3 eV on Co)", "starting_structure": "a calculated one from the Alexandria database"}, "ground_state": {"method": "r²SCAN+U", "program": "dft", "energy_above_hull_meV_per_atom": 97, "magnetic_order": "antiferromagnetic"}, "notes_on_the_results": {"notes": ["They are fitted to E = −Σ J e·e over pairs of unit vectors, so a positive J favours parallel spins. There are 16 couplings, out to 5.5 Å, which take in those of longer bonds. Of the couplings, 7 are too small to tell from none, and taken as none. The fit misses the energies by 0.27 meV per spin, where those energies span 24 meV per spin. With only 7 of the couplings it misses by 0.55, so the others may be standing in for something else, and the results are rough.", "All of one atom's couplings add up to: Co2 +24.8, Co1 +25.9 meV. In such a sum each counts as positive where it favours this order. In the model, parallel spins lie 14 meV per spin above this order, with the structure held.", "In the model this order is stable against every small turn, so no spiral, canting or other order lies lower.", "With the same couplings, quantum spins that all had one S would have mean-field and Curie–Weiss temperatures (S + 1)/S times as large as these classical ones. But the model's moments differ in size, and if the real spins do too, no such factor holds.", "The remaining notes are on the crystal's structure and ground state.", "The crystal's relaxation began in space group R3 with 10 atoms in the primitive cell, and didn't keep that symmetry."]}, "run_times": {"this_property": ["r²SCAN+U single point, 24 runs (spin-polarised): from 21 s (20 atoms, 90 k-points) to 99 s (40 atoms, 48 k-points) on 16 vCPUs (AMD EPYC), summing to 19 min.", "UppASD, classical Heisenberg Monte Carlo temperature scan with the model's ground state and spin waves (4 spins and 18 couplings per cell, supercells of some thousands of spins): 17 s on 16 vCPUs (Intel Xeon).", "Together these used 5.2 vCPU-hours."]}}